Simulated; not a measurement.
{"material": "an amorphous solid of 24.7% Li₂O, 75.3% B₂O₃ by moles", "nominal_atomic_percent": {"B": 33.42, "Li": 10.96, "O": 55.61}, "how_its_cells_were_made": "The learned potential PET-MAD-S 1.6 cooled 6 melts of about 99 atoms (starting temperature 2300 to 3000 K) at 65 to 82 K/ps, with its pressure corrected to DFT's, to 45% of their starting temperature, and then to 300 K in a few ps. VASP, in r²SCAN+rVV10 without spin, then relaxed each glass's atoms and volume at 0 K. Springs kept the hot anions from pairing. So fast a quench leaves more disorder than a real glass has, and the composition may really crystallise or unmix.", "cell": "Number 6 of 6. One cell's values scatter about the glass's.", "atoms_in_the_cell": {"B": 33, "Li": 11, "O": 55}, "structure": {"method": "A learned potential's quench, last relaxed in r²SCAN+rVV10 by our DFT code.", "cubic_cell_side_angstrom": 10.225, "positions_angstrom": {"B": [[0.63, 3.61, 9.95], [5.37, 7.82, 6.88], [6.57, 1.46, 9.99], [4.88, 5.18, 1.27], [2.5, 2.04, 7.37], [7.08, 4.36, 2.04], [7.12, 9.68, 2.72], [6.35, 3.44, 4.34], [7.05, 7.96, 1.09], [9.7, 10.1, 5.56], [6.99, 1.88, 2.19], [3.96, 7.49, 1.76], [2.48, 4.56, 1.0], [1.14, 6.62, 6.71], [9.35, 7.58, 5.71], [6.27, 9.01, 4.95], [2.41, 0.24, 9.24], [2.03, 4.41, 6.61], [3.05, 0.55, 3.36], [0.5, 1.25, 9.22], [4.34, 1.66, 8.9], [5.54, 1.05, 4.25], [2.89, 7.05, 3.87], [1.36, 0.68, 1.52], [8.72, 6.16, 1.63], [10.1, 6.09, 9.69], [9.14, 0.79, 2.27], [7.59, 6.44, 9.44], [8.58, 1.87, 6.31], [1.06, 6.21, 2.51], [1.89, 0.43, 5.55], [3.54, 6.28, 6.24], [8.45, 0.8, 8.56]], "Li": [[2.22, 7.82, 9.93], [8.82, 8.02, 3.45], [3.18, 8.8, 7.32], [5.92, 0.48, 7.13], [6.21, 5.14, 7.0], [9.99, 3.85, 7.55], [0.45, 8.75, 8.31], [4.29, 10.09, 1.1], [5.1, 8.22, 9.41], [6.87, 6.51, 4.55], [8.57, 4.71, 5.3]], "O": [[2.78, 1.14, 6.27], [0.28, 4.8, 9.38], [5.09, 8.87, 7.66], [1.67, 3.16, 7.0], [6.82, 8.73, 3.75], [7.76, 0.83, 9.73], [4.76, 6.57, 7.01], [5.72, 10.22, 5.25], [8.58, 9.81, 2.57], [5.83, 2.31, 4.87], [8.75, 3.17, 6.37], [8.76, 6.1, 0.08], [6.58, 0.8, 3.11], [1.6, 6.54, 3.74], [6.82, 7.47, 10.03], [2.25, 9.22, 8.78], [0.91, 5.27, 6.58], [10.18, 2.53, 9.49], [9.05, 8.91, 5.35], [4.74, 6.35, 1.93], [0.08, 7.49, 6.73], [0.74, 10.14, 6.09], [7.81, 7.22, 1.95], [6.16, 4.72, 1.1], [0.52, 7.18, 9.45], [8.29, 4.88, 2.18], [8.4, 1.88, 2.01], [9.76, 0.37, 8.64], [7.42, 5.9, 8.29], [3.71, 0.7, 9.67], [1.68, 3.51, 0.6], [7.89, 1.14, 7.36], [3.73, 6.78, 4.87], [5.72, 1.67, 8.93], [3.76, 2.42, 7.97], [3.29, 7.93, 2.87], [6.2, 1.84, 1.0], [3.83, 4.44, 0.77], [2.4, 7.1, 6.8], [6.24, 7.93, 5.8], [1.73, 1.29, 8.42], [10.01, 6.51, 2.2], [4.29, 0.99, 3.55], [6.61, 4.62, 4.89], [8.77, 6.61, 5.02], [3.26, 4.86, 6.33], [2.63, 0.57, 2.02], [6.68, 3.26, 2.89], [1.25, 0.54, 0.15], [2.14, 0.07, 4.26], [0.29, 0.9, 2.29], [3.9, 8.16, 0.61], [1.95, 5.67, 1.59], [6.53, 9.16, 1.46], [9.04, 1.04, 5.29]]}}, "density": {"method": "The volume that VASP's r²SCAN+rVV10 gave after the learned potential's quench.", "known_error": "It was 4% from the measured density (root mean square) in 45 oxide glasses and dense films.", "g_per_cm3": 2.04}, "thermal_conductivity": {"method": "Calculated by the harmonic theory of Allen and Feldman, in r²SCAN+rVV10 without spin, by our plane-wave PAW DFT code. That relaxed the cell's atoms again at its volume, to 0.003 eV/Å, and found its force constants by perturbation theory, at 500 eV and Γ. They were interpolated to 4×4×4 wavevectors, with the long-ranged forces of the Born charges. A mode's diffusivity sums its couplings to the others by the heat flux, and we gave that sum's delta function a Gaussian's standard deviation of 1.9 meV, which is four spacings of the lower half of the modes. The modes have Bose–Einstein statistics, and the structure is frozen at every temperature. Anharmonicity, the long free paths of sound waves, any electrons' heat and a film's interfaces are left out.", "known_error": "It usually reads low, and it failed its check on films. For about 55 bulk oxide glasses at room temperature, it gave a median 0.8 of the measured value, and 0.65 to 1.1 for eight in ten. About a quarter of those were measured as diffusivities, which we multiplied by our own heat capacities. For 19 oxide and nitride films the median was 0.8 too, but that range was 0.5 to 1.6, and it predicted the changes between one laboratory's films no better than assuming none. In–Zn and In–Ga–Zn oxides read 0.45 to 0.75, and no oxide of Hf or Zr could be checked. Other temperatures are nearly unchecked, and the cold values can be much lower still, as Si₃N₄'s was at 100 K.", "at_300_k_w_per_m_k": 0.783, "along_x_y_and_z_at_300_k_w_per_m_k": [0.882, 0.783, 0.685], "by_temperature_w_per_m_k": {"100 K": 0.343, "150 K": 0.483, "200 K": 0.601, "250 K": 0.7, "300 K": 0.783, "400 K": 0.913, "500 K": 1.01, "600 K": 1.07}}, "dielectric_response": {"method": "Perturbation theory in r²SCAN+rVV10 by our DFT code, on a shifted 2×2×2 mesh, with the ions' part from the harmonic modes at Γ. One soft mode can dominate that part in a cell.", "known_error": "These weren't themselves checked against measurements. In 356 oxide cells both constants were a median 2% above those of a method in VASP, whose static constant erred by about 25% against measured oxides. That one was 1.6 to 1.8 times too high for five of nine films with much La or Zr, and only 0.4 to 0.6 of the four highest measured constants, those of Nb₂O₅, SrTa₂O₆, LaLuO₃ and a bismuth borate.", "electronic_dielectric_constant": 2.31, "static_dielectric_constant": 4.97, "mean_born_charges_e": {"B": 2.24, "Li": 1.08, "O": -1.56}}, "run_times": ["r²SCAN+rVV10 relaxation, perturbation theory with a field and Allen–Feldman sums in our DFT code (99 atoms): 371 s on 16 vCPUs (AMD EPYC)."]}